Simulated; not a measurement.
{"formula": "TiNF", "space_group": "P4/nmm", "property": "spin–orbit splittings at the band edges", "method": {"name": "r²SCAN with spin–orbit coupling", "program": "our DFT code", "known_error": "In our tests on 11 semiconductors with no atom heavier than tellurium, r²SCAN's split-off energies were typically 5% under the measured ones (in Carrier and Wei, arXiv:cond-mat/0403409), while its gaps are usually too narrow, and its spin splittings have had only one test against measurement (Sakano et al., arXiv:1205.3005)."}, "notes": ["The bands, and so the gap, were made self-consistent with spin–orbit coupling, with no atom moved.", "The crystal has an inversion, which with time reversal keeps every level twofold, so no band's spins are split.", "Coordinates of k are in the reciprocal axes of the conventional cell."], "caution": "The crystal's structure or ground state is in some doubt; see the notes after the results.", "values": {"r²SCAN_gap_without_the_coupling_eV": 0.8, "r²SCAN_gap_with_the_coupling_eV": 0.8, "valence_top_at": "near k = (0.22, 0.22, 0)", "conduction_bottom_at": "Γ", "valence_spin_splitting_meV": 0, "valence_spin_splitting_coefficient_α_eV_Å": 0, "conduction_spin_splitting_meV": 0, "conduction_spin_splitting_coefficient_α_eV_Å": 0}, "structure": {"origin_choice": 2, "cell": {"a": 3.772, "c": 4.925}, "sites": [["Ti", "2c", 0.25, 0.25, 0.1364], ["N", "2a", 0.75, 0.25, 0], ["F", "2c", 0.25, 0.25, 0.4988]], "relaxed_in": "r²SCAN", "starting_structure": "a guess, made by putting other elements into another crystal's structure, and relaxing or resizing it with learned potentials"}, "ground_state": {"method": "r²SCAN", "program": "our DFT code", "energy_above_hull_meV_per_atom": 31, "magnetic_order": "none"}, "notes_on_the_results": {"notes": ["Without the coupling, neither edge is a threefold level that lies clear of the other bands, so no split-off energy is given.", "The remaining notes are on the crystal's structure and ground state.", "The crystal's relaxation began in space group P2_1/c with 12 atoms in the primitive cell, and ended within 0.03 Å of the higher symmetry of space group P4/nmm.", "Only estimates put some other structures of this formula higher, so one may still be lower. They rest partly on a stored DFT result in VASP's r²SCAN, shifted by a fit to the scale of our DFT code's r²SCAN, and partly on a structure that a learned potential relaxed, and DFT didn't.", "At its size, the gap in r²SCAN is typically 20 to 40% too narrow, by our tests, and can be under half the real one."]}, "run_times": {"this_property": ["Our DFT code, r²SCAN+SOC single point with band energies (6 atoms, 200 k-points, with a search for the band edges over many further k-points): 7 s on 16 vCPUs (AMD EPYC)."]}}